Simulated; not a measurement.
{"formula": "MnNi3", "space_group": "R-3m", "property": "orbital make-up of the electronic states", "method": {"name": "r²SCAN, with Löwdin's projections of the states", "program": "our DFT code", "known_error": "In our tests on 61 crystals, our DFT code and VASP agreed within 0.05 eV on a centre and 1 point on a share nine times in ten, but another choice of orbitals often changes a share by 10 to 60% of itself, and typically moves a centre by 0.1 eV, or by 0.3 for an early metal's d and 0.7 for a metal's p."}, "notes": ["Our DFT code projects the states on free atoms' orbitals, made orthogonal by Löwdin's method, and our own script averages over energy, so counts and shares are approximate.", "A shell's centre is the mean energy of the middle 80% of its filled states, over all its element's atoms, and its marks are the means around their 10% and 90% points. Its count includes its share of the bonds, so a formally empty shell has one too.", "Energies are from the Fermi level, and states are counted down to −12 eV. A shell may have gaps between its marks, so its centre is a mean and needn't be a level. Weight in a distant band can pull a mark far out, and the centre too.", "Densities of states are of both spins, and are converged to about 5%, except beside narrow peaks and in dips. Those at the Fermi level are averaged over about 0.1 eV, so beside a steep edge they take in its tail.", "The rest of the states lies in shells that aren't named, such as most elements' outer s, or in no orbital, as between the atoms. Most metals' empty p shells aren't projected on, so their neighbours' counts and shares take in part of that weight.", "The remaining notes are on the crystal's structure and ground state.", "r²SCAN can give a metal moments that are too large, or that the real one lacks, and can choose the wrong order."], "structure": {"cell": {"a": 5.021, "c": 18.431}, "sites": [["Mn", "3a", 0, 0, 0], ["Mn", "6c", 0, 0, 0.2205], ["Ni", "9e", 0.5, 0, 0], ["Ni", "18h", 0.1624, 0.8376, 0.5561]], "relaxed_in": "r²SCAN", "starting_structure": "a calculated one from the Alexandria database"}, "values": {"filled_shells": {"Mn 3d": {"electrons_per_atom": 5.7, "centre_eV": -2.47, "lower_mark_eV": -4.6, "upper_mark_eV": -0.7}, "Ni 3d": {"electrons_per_atom": 8.8, "centre_eV": -2.14, "lower_mark_eV": -4.0, "upper_mark_eV": -0.7}}, "states_at_the_fermi_level_per_eV_per_atom": 0.65, "mean_states_per_eV_per_atom_in_ranges_from_the_fermi_level": {"−1.5 to 0 eV": 1.92, "−0.3 to 0 eV": 0.67, "0 to 0.3 eV": 0.54, "0 to 1.5 eV": 0.43}, "shares_at_the_fermi_level_percent": {"Ni 3d": 65, "Mn 3d": 15, "the rest": 21}, "states_at_the_fermi_level_per_eV_per_atom_of_its_element": {"Mn 3d": 0.38, "Ni 3d": 0.56}}, "ground_state": {"method": "r²SCAN", "program": "our DFT code", "energy_above_hull_meV_per_atom": 24, "magnetic_order": "ferromagnetic"}, "notes_on_the_results": {"notes": ["Within 1.5 eV of the Fermi level the density of states, per eV and atom and averaged over about 0.1 eV, is highest (2.82) at −1.05 eV. Within 1.5 eV of the Fermi level it is lowest (0.17) at +0.85 eV.", "The remaining notes are on the crystal's structure and ground state.", "The crystal lies 24 meV per atom above another structure of this formula, a measured one (COD 1523338) in space group Pm-3m."]}, "run_times": {"this_property": ["Our DFT code, r²SCAN single point with density of states (12 atoms, 9×9×9 k-mesh, 16×16×16 k-mesh for the density of states, spin-polarised): 1.8 min on 16 vCPUs (AMD EPYC)."]}}